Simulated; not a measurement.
{"formula": "SrAgBi", "space_group": "P6_3/mmc", "property": "Seebeck coefficient against doping and temperature", "of": {"carriers": "holes"}, "method": {"name": "Boltzmann equation at a constant relaxation time, on HSE06's bands with spin–orbit coupling, as our own script fitted them to its levels and r²SCAN's", "program": "The DFT code and BoltzTraP2 26.3.1", "known_error": "In our tests on five undoped semimetals at 300 K, it had the wrong sign in two, and missed the measured coefficients by 8 to 79 μV/K, while it gave another, Fe₂VAl, a false gap of about 1 eV. In later tests with the DFT code on ScAs and WSi₂, whose bands overlap by over 1 eV, it had the right signs, and missed their small coefficients by up to 7 μV/K. In our tests on 16 doped crystals with gaps under 1 eV in r²SCAN, it missed 66 measured coefficients by 20 μV/K in the median, and nine in ten by under 70."}, "notes": ["BoltzTraP2 interpolated the bands from 161 k-points that symmetry leaves distinct, and misses further points near the edges by about 13 meV.", "Each mass is that of one parabolic band with as many holes and the same conductivity or Seebeck coefficient. Those are of the holes alone, and count the undoped crystal's own among them.", "The values without an axis are for grains of all orientations side by side.", "While one sign of carrier conducts, the coefficient depends on how the relaxation time changes with energy, and not on its length. The second set of values has scattering in proportion to the density of states, which in doped crystals missed measurements by more, nearly always falling short, and sometimes had the wrong sign. Among undoped semimetals it had the measured sign in CoSi, NbP, NbAs, TaAs and ScAs, but on r²SCAN's bands not in Fe₂VAl.", "Doping only moves the Fermi level in the static crystal's bands, which is crude at 10²¹ per cm³. Phonon drag and polarons are left out, and whether the crystal can be so doped or so heated isn't calculated."], "caution": "Some of these results are doubtful; see the notes after them.", "structure": {"cell": {"a": 4.879, "c": 8.596}, "sites": [["Sr", "2a", 0, 0, 0], ["Ag", "2c", "1/3", "2/3", 0.25], ["Bi", "2d", "1/3", "2/3", 0.75]], "relaxed_in": "r²SCAN+rVV10", "starting_structure": "a measured one from the Crystallography Open Database"}, "values": {"seebeck_coefficient_microvolt_per_K": null}, "ground_state": {"method": "r²SCAN+rVV10", "program": "dft", "energy_above_hull_meV_per_atom": 0, "magnetic_order": "none"}, "notes_on_the_results": {"notes": ["The interpolation misses further points near the edges by about 13 meV, which is more than our check allows. So the figures are only a guide, and aren't counted as this crystal's values.", "The bands are r²SCAN's, corrected by a fit to HSE06's own levels at 68 k-points. Near the edges the fit misses a point that is left out of it by about 30 meV, on average.", "The bands have an overlap of 0.10 eV, against an overlap of 0.07 eV in r²SCAN with spin–orbit coupling. A narrow gap or an overlap can change much with the method, and these results with it. HSE06 was made self-consistent on a thin k-mesh, which can widen a narrow gap by about 0.05 eV.", "Within 0.3 eV of their top, the valence bands have maxima at a point near k = (0, 0, 0.21) (2 valleys). Here k is in the reciprocal axes of the conventional cell. Valleys with a barrier of under 15 meV between them count as one.", "If the real crystal has a gap, even HSE06 may leave it too narrow or closed, since the structure was relaxed without one, which can move the bonds that set it.", "The undoped crystal's own electrons and holes change the coefficient by 10 μV/K or more up to 10¹⁹ per cm³ at 300 K, up to 10¹⁹ at 600 K and up to 10²⁰ at 900 K, and the second set's often at heavier doping and lower temperature too. Those values, of which some even have their sign reversed, hang on the overlap, and on giving electrons and holes the same relaxation time.", "The undoped values hang on the overlap, and the coefficient above all on the assumption that electrons and holes have the same relaxation time. At 300, 600 and 900 K the two sets disagree even in its sign, so the bands alone don't settle it.", "A null Seebeck coefficient at one doping is where the Fermi level would lie over 0.5 eV beyond the overlap, which wasn't calculated.", "The highest power factor is sought among the dopings of 10¹⁷ to 10²¹ per cm³ that give the coefficient the carriers' own sign, and leave the Fermi level within 0.5 eV of the overlap. At 300, 600 and 900 K its coefficient is under 100 μV/K in size, so the carriers' own conduction of heat would leave a poor thermoelectric.", "The remaining notes are on the crystal's structure and ground state.", "The ground state's bands, in r²SCAN+rVV10, touch or overlap only slightly, and that functional can close a real gap."]}, "run_times": {"this_property": ["r²SCAN single point, 2 runs (6 atoms): 8 s (75 k-points) and 11 s (600 k-points) on 4 vCPUs (AMD EPYC).", "r²SCAN single point with band energies, 3 runs (6 atoms, 320 k-points): from 8 s (bands at 6 k-points) to 14 s (bands at 128 k-points) on 4 vCPUs (AMD EPYC), summing to 33 s.", "r²SCAN single point with band energies (6 atoms, 320 k-points, bands at 349 k-points): 9 s on 16 vCPUs (AMD EPYC).", "r²SCAN+SOC single point with band energies, 6 runs (6 atoms, 405 k-points): from 9 s (bands at 8 k-points) to 22 s (bands at 113 k-points) on 16 vCPUs (AMD EPYC), summing to 86 s.", "Gaussian-process model of a hybrid's correction to the bands, 5 runs: 1 to 2 s each on 4 vCPUs, summing to 8 s.", "HSE06+SOC single point with band energies, 4 runs (6 atoms, 32 k-points, light settings): from 88 s to 1.9 min (both of those: bands at 14 k-points) on 16 vCPUs (AMD EPYC), summing to 7.0 min.", "BoltzTraP2, band interpolation and Boltzmann transport (6 atoms, 6 bands, 161 irreducible k-points): 14 s on 4 vCPUs (Intel Xeon).", "BoltzTraP2, band interpolation and search for valleys (6 atoms, 6 bands, 161 irreducible k-points): 10 s on 4 vCPUs (Intel Xeon).", "Together these used 2.4 vCPU-hours."]}}